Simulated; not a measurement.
{"formula": "La2WO6", "space_group": "P2_12_12_1", "property": "piezoelectric response", "method": {"name": "r²SCAN, from the Berry phases and stresses of strained cells, the Born charges and the vibrations at Γ, at 0 K", "program": "dft", "known_error": "In our tests of r²SCAN on three crystals like wurtzite, d₃₃ was 2 to 20% from the measured one, and a soft crystal's coefficients, or those whose electrons' and atoms' parts largely cancel, can be much further off."}, "notes": ["The coefficients are the independent ones of one domain, in Voigt's notation, with x along a and y in the plane of a and b. e is for a held strain, and d for a free crystal. Both change sign in the inverted crystal.", "The values leave out spin–orbit coupling.", "The remaining notes are on the crystal's structure and ground state.", "In a wide-gap oxide of Ti, V, Nb, Ta, Mo or W, the gap in r²SCAN is typically 0 to 15% below the measured edge of absorption, by our tests."], "caution": "Some of these results are doubtful; see the notes after them.", "values": {"largest_longitudinal_e_C_per_m2": 0.21, "largest_longitudinal_d_pC_per_N": 2.2, "largest_shear_d_pC_per_N": 10.6, "size_of_hydrostatic_d_pC_per_N": 0.0, "largest_longitudinal_g_mV_m_per_N": 7.0, "largest_thickness_coupling_k2_percent": 0.1, "largest_shear_thickness_coupling_k2_percent": null, "largest_clamped_film_e31f_C_per_m2": 0.6, "largest_harvesting_figure_GPa": 1.1, "e_C_per_m2": {"e14": -0.38, "e25": -0.55, "e36": 0.39}, "d_pC_per_N": {"d14": -9.4, "d25": -10.6, "d36": 8.7}, "elastic_constants_GPa": {"C11": 226, "C12": 96.9, "C13": 98.8, "C22": 157, "C23": 96.8, "C33": 223, "C44": 40.0, "C55": 51.7, "C66": 44.2}}, "structure": {"cell": {"a": 7.517, "b": 10.39, "c": 12.809}, "sites": [["La", "4a", 0.02, 0.2229, 0.4131], ["La", "4a", 0.0676, 0.0844, 0.9154], ["La", "4a", 0.2367, 0.0476, 0.1739], ["La", "4a", 0.2387, 0.5544, 0.3657], ["W", "4a", 0.0353, 0.3778, 0.1308], ["W", "4a", 0.051, 0.7287, 0.819], ["O", "4a", 0.0011, 0.2928, 0.8162], ["O", "4a", 0.0227, 0.5576, 0.7701], ["O", "4a", 0.0256, 0.2033, 0.081], ["O", "4a", 0.0286, 0.9433, 0.0704], ["O", "4a", 0.0496, 0.5451, 0.2069], ["O", "4a", 0.0986, 0.9474, 0.4814], ["O", "4a", 0.1514, 0.2485, 0.6107], ["O", "4a", 0.1746, 0.6571, 0.9351], ["O", "4a", 0.1747, 0.3042, 0.2485], ["O", "4a", 0.1768, 0.8821, 0.8505], ["O", "4a", 0.1788, 0.8518, 0.2943], ["O", "4a", 0.2509, 0.5897, 0.5556]], "relaxed_in": "r²SCAN", "starting_structure": "a calculated one from the Materials Project"}, "ground_state": {"method": "r²SCAN", "program": "dft", "energy_above_hull_meV_per_atom": 7, "magnetic_order": "none"}, "notes_on_the_results": {"notes": ["The longitudinal e is largest in size along (x, y, z) = (0.58, 0.58, 0.58), at −0.21 C/m². Of that, +0.02 comes from the electrons with the atoms held, and −0.23 from the atoms' shifts, to which the vibration at 52 cm⁻¹ (57% La, 27% W and 17% O, by kinetic energy) gives −0.26.", "A plate's most nearly longitudinal thickness vibration has a coupling k² of up to 0.1%, with the plate's normal along (x, y, z) = (0.56, 0.58, 0.59). Along it, the static permittivity with the cell held is 35.2, and the stiffness against stretching is 192 GPa. A shear thickness vibration's k² is too unsure to count as a result, since a small error in the forces would change it by more than a quarter.", "In a film that its substrate holds in the plane, the transverse coefficient e₃₁,f, which is the charge on its faces for a stretch in the plane, is up to 0.60 C/m² in size, with the film's normal along (x, y, z) = (0.37, 0.72, 0.58). With that normal, e₃₁,f is +0.60 C/m² for a stretch along (x, y, z) = (−0.59, −0.30, 0.75), against −0.22 for one across that. Of the +0.60, −0.03 comes from the electrons with the atoms held, and +0.63 from the atoms' shifts, to which the vibration at 52 cm⁻¹ (57% La, 27% W and 17% O, by kinetic energy) gives +0.55. The harvesting figure e₃₁,f²/ε is up to 1.1 GPa, with the normal along (x, y, z) = (0.51, 0.51, 0.69), where e₃₁,f is 0.58 C/m² in size and the film's relative permittivity is 33.6.", "In size, the largest longitudinal d is 2.2 pC/N, along (x, y, z) = (0.58, 0.58, 0.58). The largest voltage coefficient g of a plate with electrodes on its faces, which is d over the free crystal's permittivity, both along its normal, is 7.0 mV m/N, along (x, y, z) = (0.60, 0.51, 0.61). The largest shear coefficient of any cut is 10.6 pC/N in size, with the field along b, and the shear in the plane normal to the field. The crystal isn't polar, so an equal pressure on all sides gives no polarisation.", "Those oversensitive figures came out as follows: the shear k² 1.3%.", "The remaining notes are on the crystal's structure and ground state.", "The crystal lies 7 meV per atom above another structure of this formula, one from the Materials Project in space group P2_12_12_1 too but with its atoms arranged differently."]}, "run_times": {"this_property": ["r²SCAN DFPT Γ-point phonons, permittivity and Born charges with their ground state (72 atoms, 12 k-points, further k-points of its own for the field's response): 10 min on 16 vCPUs (AMD EPYC).", "r²SCAN single point with Berry-phase polarisation, 7 runs (72 atoms, 24 k-points): 4.0 to 13 min each on 16 vCPUs, summing to 50 min.", "Together these used 16 vCPU-hours."]}}